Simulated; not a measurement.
{"formula": "MnNi12Zn3", "space_group": "P4/mmm", "property": "magnetic ground state among collinear orders", "method": {"name": "r²SCAN", "program": "dft", "known_error": "On metals of V to Ni other than oxides and halides in our tests, it told rightly whether a magnet has a net moment or is an antiferromagnet in 82 of 96, made strong magnets' net moments 14% too large on average, and gave moments to 13 of 22 that have no magnetic order. Its competing phases and elements may have used any of our builds. Put on one zero, their energies agreed within 0.13 meV per atom in nine of ten, but about one magnetic run in fifty ended in another state."}, "notes": ["The moments are spins alone, and a site's is that within a sphere whose radius is about 0.4 of its atom's shortest bond.", "A label such as Ni1 counts that element's sites, in the structure's order.", "Moments that are too large can reverse the polarisation's sign, as they do in iron.", "In our tests r²SCAN made most magnetic metals' net moments too large, a few by over half. A weak moment can be several times too large, and even a large one may not be real."], "caution": "Some of these results are doubtful; see the notes after them.", "structure": {"cell": {"a": 3.542, "c": 14.077}, "sites": [["Mn", "1a", 0, 0, 0], ["Ni", "1c", 0.5, 0.5, 0], ["Ni", "1d", 0.5, 0.5, 0.5], ["Ni", "2h", 0.5, 0.5, 0.25], ["Ni", "4i", 0, 0.5, 0.1256], ["Ni", "4i", 0, 0.5, 0.3753], ["Zn", "1b", 0, 0, 0.5], ["Zn", "2g", 0, 0, 0.2511]], "relaxed_in": "r²SCAN", "starting_structure": "a calculated one from the Alexandria database"}, "values": {"magnetic_order": "ferromagnetic", "kind_of_order_is_decided_in_this_method": true, "net_moment_μB_per_formula_unit": 9.2, "magnetisation_T": 0.61, "site_moments_μB": {"Mn": 3.47, "Ni1": 0.71, "Ni2": 0.49, "Ni3": 0.53, "Ni4": 0.59, "Ni5": 0.47, "Zn2": -0.03}, "spin_polarisation_at_fermi_level_percent": -46, "list_of_orders": [{"order": "parallel spins", "energy_meV_per_magnetic_atom": 0}, {"order": "spins opposed in none of the Mn–Mn pairs at 3.54 Å, none at 5.01 Å and half at 14.08 Å", "energy_meV_per_magnetic_atom": 4.1}, {"order": "spins opposed in none of the Mn–Mn pairs at 3.54 Å, none at 5.01 Å and all at 14.08 Å", "energy_meV_per_magnetic_atom": 8.7}, {"order": "parallel spins on Mn with Ni2, Ni3, Ni4 and Ni5 opposed", "energy_meV_per_magnetic_atom": 44}, {"order": "spins opposed in all of the Mn–Mn pairs at 3.54 Å, none at 5.01 Å and none at 14.08 Å", "energy_meV_per_magnetic_atom": 44}]}, "ground_state": {"method": "r²SCAN", "program": "dft", "energy_above_hull_meV_per_atom": 19}, "notes_on_the_results": {"notes": ["By their coarse meshes of k-points, the list's energies can be several meV off.", "The polarisation is averaged over about 0.1 eV, and is negative since it favours the minority spin.", "This is the lowest state found from nine collinear starts. The list's distances and energies, per magnetic atom, are from rougher runs with fewer k-points, on the structure relaxed from parallel spins. With the two compared states relaxed and with the full k-points, the best other state of short period (spins opposed in none of the pairs at 3.54 Å, none at 5.01 Å and all at 14.08 Å) lies 8.4 meV per magnetic atom higher. An order that turns over less often, as with two layers up and two down, or unevenly, as with one spin in four, lies closer to parallel spins, at +4.3 meV per magnetic atom with the full k-points, but isn't counted as the best other state. The list leaves out further states, from +45 up. The atoms that count as magnetic here are all of the Mn and 7/12 of the Ni."]}}